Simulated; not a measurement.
{"formula": "CsVO3", "space_group": "Pbcm", "property": "each d shell's own U and V, and the gap and moments with them", "method": {"name": "linear response for U and V, starting from the crystal as relaxed in r²SCAN", "program": "dft", "settings": {"element": "V"}, "run_in": "PBEsol+U+V", "as_run": ["The DFT code calculated U and V by linear response in PBEsol, without spin and with no atom moved, and repeated that until they were self-consistent."], "by_quantity": ["band gap: PBEsol with its own U and V"], "in_general": "U, the repulsion within a d shell, and V, that with the ligands' p shells, come from their occupations' response to shifted levels, self-consistently in PBEsol, on the ground state's structure and magnetic order. A U belongs to its functional and orbitals, here the 2+ ions'. Gaps missed measured ones by 0.7 eV on average. A 3d oxide's valence top can be falsely O p, as in LiCoO₂. The DFT code calculates the states, their responses and each U and V. Our own scripts take means, gaps and orbitals' shares from its outputs, and the middle of any V that it gives only as a range.", "caveats": ["U and V are calculated, but the orbitals on which they act were chosen here partly for giving gaps nearer to some measured ones, perhaps including this crystal's."]}, "notes": ["The DFT code calculated U and V by linear response in PBEsol, without spin and with no atom moved, and repeated that until they were self-consistent."], "values": {"mean_U_by_linear_response_in_eV": 6.17, "mean_V_to_the_ligands_by_linear_response_in_eV": 1.57, "band_gap_by_PBEsol+U+V_in_eV": 4.31, "largest_moment_of_an_atom_by_PBEsol+U+V_in_μB": 0, "d_share_of_the_valence-band_top_by_PBEsol+U+V_in_%": 1}, "structure": {"cell": {"a": 5.458, "b": 12.305, "c": 5.783}, "sites": [["Cs", "4d", 0.0859, 0.0977, 0.25], ["V", "4d", 0.4494, 0.8279, 0.25], ["O", "4c", 0.4588, 0.25, 0], ["O", "4d", 0.1514, 0.8471, 0.25], ["O", "4d", 0.4102, 0.4451, 0.25]], "relaxed_in": "r²SCAN", "starting_structure": "a measured one from the Crystallography Open Database"}, "notes_on_the_results": {"notes": ["U: V 6.17 eV. V: V–O 1.66 eV at 1.63 Å and 1.50 eV at 1.81 Å, with 1.61 eV at lengths between.", "Raising the d levels of one V atom drives electrons out of its shell at 0.457 per eV with the potential held, and at 0.122 once the other electrons have responded. U is roughly the difference of those two rates' reciprocals.", "Occupations of the natural d orbitals, out of 1: V, 3.16 electrons, 0.39, 0.35, 0.30, 0.28, 0.26 of each spin.", "Band gap: U and V give 4.31 eV, the same U alone gives 3.55 eV, and plain PBEsol gives 3.12 eV.", "Within 0.3 eV of the k-mesh's band edges, the valence band is 97% O p, and the conduction band 74% V d and 20% O p. Here d is counted on the 2+ ions' orbitals."]}, "run_times": {"this_calculation": ["PBEsol+U+V self-consistent Hubbard parameters by DFPT with ground states and bands (20 atoms, 6 k-points, 9-point q-mesh): 6.4 min on 16 vCPUs (Intel Xeon)."]}}